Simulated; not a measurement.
{"formula": "Cr2ZrO8", "space_group": "P-3m1", "property": "electric field gradients and quadrupole couplings", "method": {"name": "r²SCAN+rVV10", "program": "dft", "known_error": "In our tests on 74 crystals, 83 quadrupole couplings of various elements lay typically 10% from the measured ones, and within 25% four times in five, though small ones can be far off."}, "notes": ["The gradients are for atoms at rest. Vzz is the tensor's principal value of largest size. A coupling is the size of eQVzz/h, for the isotope's tabulated quadrupole moment Q (Stone, IAEA, INDC(NDS)-0833, 2021). A site's number counts its element's sites in the structure's order.", "The remaining notes are on the crystal's structure and ground state.", "The gap in r²SCAN+rVV10 is typically 20 to 30% too narrow, by our tests."], "structure": {"cell": {"a": 5.708, "c": 5.334}, "sites": [["Cr", "2d", "1/3", "2/3", 0.3172], ["Zr", "1a", 0, 0, 0], ["O", "2d", "1/3", "2/3", 0.6112], ["O", "6i", 0.1739, 0.8261, 0.2183]], "relaxed_in": "r²SCAN+rVV10", "starting_structure": "a guess, made by putting other elements into another crystal's structure, and relaxing or resizing it with learned potentials"}, "values": {"sites": {"Cr": {"Vzz_1e21_V_per_m2": -0.71, "asymmetry": 0.0, "isotope": "53Cr", "quadrupole_coupling_size_MHz": 2.58, "highest_NQR_line_MHz": 1.29}, "Zr": {"Vzz_1e21_V_per_m2": 2.5, "asymmetry": 0.0, "isotope": "91Zr", "quadrupole_coupling_size_MHz": 10.6, "highest_NQR_line_MHz": 3.19}, "O1": {"Vzz_1e21_V_per_m2": 1.64, "asymmetry": 0.0, "Vzz_axis": "along c (towards a neighbouring Cr)", "isotope": "17O", "quadrupole_coupling_size_MHz": 1.02, "highest_NQR_line_MHz": 0.305}, "O2": {"Vzz_1e21_V_per_m2": 4.37, "asymmetry": 0.71, "Vzz_axis": "towards a neighbouring Cr", "isotope": "17O", "quadrupole_coupling_size_MHz": 2.7, "highest_NQR_line_MHz": 0.75}}}, "ground_state": {"method": "r²SCAN+rVV10", "program": "dft", "energy_above_hull_meV_per_atom": 0, "magnetic_order": "none"}, "notes_on_the_results": {"notes": ["By Löwdin's projections, O1's p orbital along the axis of Vzz holds 1.46 electrons, and the two across it 1.52 each on average; O2's p orbital along the axis of Vzz holds 1.51 electrons, and the two across it 1.64 each on average. These counts move charge from anions to cations, so they compare only between sites with like neighbours, and to about 0.03 electron. In our tests an imbalance of under 0.2 electron followed the gradient poorly."]}, "run_times": {"this_property": ["r²SCAN+rVV10 single point with electric field gradients (11 atoms, 336 k-points): 12 s on 4 vCPUs (AMD EPYC).", "r²SCAN+rVV10 single point (11 atoms, 336 k-points): 13 s on 4 vCPUs (AMD EPYC).", "Together these used 1.7 vCPU-minutes."]}}